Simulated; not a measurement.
{"formula": "BiGeSbO6", "space_group": "P312", "property": "elastic stiffness", "method": {"name": "r²SCAN, from the stresses under strains of about 1% with the atoms relaxed, at 0 K", "program": "dft", "known_error": "In our tests of r²SCAN on semiconductors and insulators without moments, the bulk modulus was typically 6% from the measured one (167 crystals), and the shear modulus 4%, mostly too high (57)."}, "notes": ["The constants are the independent ones, in Voigt's notation, with x along a and y in the plane of a and b.", "The first three moduli are a polycrystal's, as Hill's means of Reuss's and Voigt's bounds, and they give the sound speeds and the Debye temperature. The hydrostatic bulk modulus is a single crystal's, in the limit of zero pressure. The minimum conductivity is Cahill's estimate of what vibrations alone would carry in the same solid fully disordered, at high temperature, and isn't the crystal's.", "An elastically stable crystal can still have unstable vibrations.", "The values leave out spin–orbit coupling.", "The remaining notes are on the crystal's structure and ground state.", "With spin–orbit coupling a gap in r²SCAN is usually too narrow, so it needn't be nearer the real one than the gap without."], "structure": {"cell": {"a": 5.139, "c": 5.016}, "sites": [["Bi", "1a", 0, 0, 0], ["Ge", "1d", "1/3", "2/3", 0.5], ["Sb", "1f", "2/3", "1/3", 0.5], ["O", "6l", 0.0118, 0.3778, 0.2868]], "relaxed_in": "r²SCAN", "starting_structure": "a calculated one, made by putting other elements into a structure from the Materials Project or the Crystallography Open Database and relaxing it with the learned potential PET-OMat"}, "values": {"bulk_modulus_GPa": 159, "shear_modulus_GPa": 74.6, "young_modulus_GPa": 193, "poisson_ratio": 0.3, "elastically_stable": true, "elastic_constants_GPa": {"C11": 307, "C12": 138, "C13": 101, "C33": 191, "C44": 77.2, "C15": 27.0}, "density_g_per_cm3": 7.23, "hydrostatic_bulk_modulus_GPa": 153, "bulk_modulus_bounds_GPa": [153, 165], "shear_modulus_bounds_GPa": [70.4, 78.8], "universal_anisotropy_index": 0.68, "bulk_over_shear_modulus": 2.13, "young_moduli_along_x_y_z_GPa": [208, 208, 146], "linear_compressibilities_along_x_y_z_per_TPa": [1.4, 1.4, 3.75], "longitudinal_sound_speed_km_per_s": 5.98, "transverse_sound_speed_km_per_s": 3.21, "mean_sound_speed_km_per_s": 3.59, "debye_temperature_K": 457, "minimum_lattice_thermal_conductivity_W_per_m_K": 1.3}, "ground_state": {"method": "r²SCAN", "program": "dft", "energy_above_hull_meV_per_atom": 4, "magnetic_order": "none"}, "notes_on_the_results": {"notes": ["The remaining notes are on the crystal's structure and ground state.", "Without spin–orbit coupling, a wide gap in r²SCAN of an oxide of Bi is typically within about 10% of the measured edge of absorption."]}, "run_times": {"this_property": ["r²SCAN relaxation in a fixed cell for the elastic constants, 4 runs (9 atoms, 6×6×6 k-mesh): from 17 s to 21 s (both of those: 5 steps) on 16 vCPUs (AMD EPYC), summing to 73 s.", "r²SCAN relaxation in a fixed cell for the elastic constants (9 atoms, 6×6×6 k-mesh, 2 steps): 16 s on 4 vCPUs (AMD EPYC).", "Together these used 21 vCPU-minutes."]}}